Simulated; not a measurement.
{"formula": "NH3BH3", "space_group": "Cmc2_1", "property": "lattice thermal conductivity", "of": {"temperature_K": 300}, "method": {"name": "the phonons' Boltzmann equation with three-phonon, four-phonon and isotope scattering, and wave-like tunnelling between branches, on forces from r²SCAN+rVV10", "program": "The DFT code, phono3py 4.13 and FourPhonon 1.3, with our own scripts for the force constants", "known_error": "In our tests near 300 K, some in PBEsol, crystals that were too anharmonic for this method or had imaginary modes came out at 0.3 to 4 times the measured value."}, "notes": ["The crystal is taken as perfectly ordered, and any mixing of its elements on one kind of site, as in a solid solution, would usually lower the conductivity, and greatly if their masses differ widely.", "An element's sites are numbered in the order in which the structure lists them.", "Wavevectors q are in the reciprocal axes of the conventional cell.", "The remaining notes are on the crystal's structure and ground state.", "In a crystal of molecules, the gap in r²SCAN+rVV10 was typically 35 to 45% narrower than by G₀W₀ in our tests."], "caution": "Some of these results are doubtful; see the notes after them.", "values": {"conductivity_W_per_m_K": null}, "structure": {"cell": {"a": 5.98, "b": 6.585, "c": 6.027}, "sites": [["N", "4a", 0, 0.2166, 0], ["H", "4a", 0, 0.2391, 0.3801], ["H", "4a", 0, 0.3065, 0.8618], ["H", "8b", 0.1378, 0.1259, 0.9887], ["H", "8b", 0.1671, 0.4569, 0.2154], ["B", "4a", 0, 0.3506, 0.2189]], "relaxed_in": "r²SCAN+rVV10", "starting_structure": "a calculated one from the Materials Project"}, "ground_state": {"method": "r²SCAN+rVV10", "program": "dft", "energy_above_hull_meV_per_atom": 47, "magnetic_order": "none"}, "notes_on_the_results": {"notes": ["The conductivity isn't settled, since the calculation gives its phonons a mean width of 89.1% of their frequencies, counting none as over 100%, which is too wide for the method, whose limit is 8%. That width may be the method's error, since the crystal has stiff bonds, with phonons up to 3493 cm⁻¹, and where such bonds swing, as in a molecular ion, this method can overstate four-phonon scattering. Without four-phonon scattering, whose calculated rates are unsure once they are so high, the mean width would be 5.3%. The fitted force constants give no imaginary phonon.", "Much of the heat would pass by tunnelling between modes, which this method overestimates in a crystal of weakly bound layers, chains or molecules. The solution itself came to 5.13 W/(m K), as a mean over directions. That and the figures below may be far off, and count as no values. In our tests, crystals that were too anharmonic mostly came out at 0.4 to 0.9 times their measured conductivities, but CuI at 4 times. The force constants were fitted to the forces in 86 randomly displaced supercells, with Born charges found by perturbation theory with r²SCAN.", "By direction, the solution came to 6.03 W/(m K) along a, 5.20 along b and 4.14 along c. The lowest isn't settled, since much of it is tunnelling between modes, which this method overestimates across weakly bound layers or chains. The middle principal value, 5.20, may be too high, since 99% of it is tunnelling between modes, which this method overestimates across weakly bound chains or molecules.", "The heat capacity is 1.92 MJ/(m³ K). In displacements as large as classical thermal motion's, the cubic forces are 16% of the harmonic ones. The strongest bonds set that figure, which says little of a loosely held atom. Over all the modes, most of which carry little heat, the phonons' widths are on average 89.1% of their frequencies, and would be 5.3% without four-phonon scattering. Four-phonon collisions make 88% of the scattering of those that carry the heat.", "Half of the heat is carried by phonons below 57 cm⁻¹, and nine tenths below 96, in a spectrum that reaches 3493 and whose widest gap runs from 2449 to 3384. Half is carried by free paths of over 0.52 nm, in modes that hold 0.64% of the heat capacity. Half is carried by phonons that are faster than 2.7 km/s, and half by those that live longer than 0.22 ps. These medians follow whichever modes still carry the heat, so more scattering can raise them.", "By frequency, 33% of the heat is carried below 40 cm⁻¹, and from there, in steps of 20 cm⁻¹, the shares are 25, 19, 15 and 3%, with 5% above 120. By branch, counted from the lowest at each wavevector, the first 6 carry 54, 24, 18, 1, 0 and 0%, and the other 42 together 3%.", "These are the 8 modes with the largest shares of the heat on this mesh of 490 wavevectors, each with its number of equivalent wavevectors, its frequency, speed and lifetime, and their joint share: branch 2 at q = (0, 1/5, 0), ×2, 38 cm⁻¹, 4.0 km/s, 0.68 ps, 10.8%; branch 1 at q = (1/7, 1/5, 0), ×4, 30 cm⁻¹, 2.5 km/s, 0.58 ps, 5.2%; branch 1 at q = (0, 2/5, 1/7), ×4, 60 cm⁻¹, 2.9 km/s, 0.56 ps, 4.9%; branch 3 at q = (0, 1/5, 0), ×2, 44 cm⁻¹, 3.9 km/s, 0.29 ps, 4.2%; branch 3 at q = (2/7, 0, 0), ×2, 83 cm⁻¹, 4.8 km/s, 0.31 ps, 4.0%; branch 1 at q = (0, 1/5, 1/7), ×4, 29 cm⁻¹, 2.5 km/s, 0.32 ps, 3.1%; branch 1 at q = (1/7, 1/5, 1/7), ×8, 35 cm⁻¹, 2.3 km/s, 0.22 ps, 3.0%; branch 1 at q = (0, 1/5, 0), ×2, 28 cm⁻¹, 2.7 km/s, 0.42 ps, 3.0%. The modes nearest Γ also stand for the longer waves that the mesh misses, so their shares, and those of the lowest frequencies, depend on the mesh. The four-phonon rates are sampled at random, so the lifetime and share of a mode that is scattered mostly that way can be far off.", "It would be 20% higher without four-phonon scattering, the same with one isotope of each element, and the same by relaxation times. Tunnelling between modes gives 99% of it, or 5.1 W/(m K), which is left out of the shares of the heat above. In grains of 100 nm, whose walls scatter every phonon, it is 5.12 W/(m K), or 100% as much. That includes 5.1 W/(m K) of tunnelling, which was calculated again with the walls' scattering added to the modes' widths. Of the heat in those grains, tunnelling aside, half is carried below 57 cm⁻¹ and nine tenths below 96, and the lowest three branches carry 96%. Tunnelling isn't calculated again for the mean values without four-phonon scattering and with one isotope of each element, but is held at 5.1 W/(m K).", "By the fitted force constants, the lowest optical mode at Γ is 135 cm⁻¹, moving the atoms mostly along a, with 62% of its kinetic energy on N and 36% on H (27% on H3); and the lowest mode of the waves that double the cell, at q = (1/2, 1/2, 0), is 69 cm⁻¹, with 47% of its kinetic energy on N, 33% on B and 19% on H. A mode can be low because its atoms are heavy, so these shares needn't show which atom is held most loosely.", "At 300 K its phonons are strongly damped. Heat then also shifts their frequencies, which is left out, and can change the value by a third or more. The widths and the four-phonon share may be too high, and the conductivity too low, since the crystal has stiff bonds, with phonons up to 3493 cm⁻¹, and where such bonds swing, as in a molecular ion, this method can overstate four-phonon scattering. Hydrogen's zero-point motion is large, and its effect on the force constants is left out. In our test, r²SCAN gave LiH 1.5 times its measured conductivity, and NaH 3 times a pressed pellet's.", "A separate calculation of its harmonic spectrum, by frozen waves, found no imaginary mode at its own wavevectors.", "The remaining notes are on the crystal's structure and ground state.", "The crystal's relaxation began in space group P2_1 with 16 atoms in the primitive cell, and ended within 0.03 Å of the higher symmetry of space group Cmc2_1."]}, "run_times": {"this_property": ["Drawing of randomly displaced supercells: 2 s on 4 vCPUs (AMD EPYC).", "r²SCAN+rVV10 single point, 74 runs: from 2 s (64 atoms, 2×2×2 k-mesh) to 5 s (80 atoms, 6 k-points) on 16 vCPUs (AMD EPYC), summing to 4.2 min.", "r²SCAN+rVV10 single point, 16 runs (48 atoms): from 3 s (2×2×2 k-mesh) to 5 s (9 k-points) on 4 vCPUs (AMD EPYC), summing to 67 s.", "r²SCAN DFPT permittivity and Born charges with their ground state (16 atoms, 72 k-points, further k-points of its own for the field's response): 5 s on 16 vCPUs (AMD EPYC).", "phono3py and FourPhonon, phonon Boltzmann transport with three-phonon scattering and randomly sampled four-phonon processes, after a fit of force constants to given forces (16 atoms, 490 three-phonon q-points): 2.7 min on 16 vCPUs (AMD EPYC).", "Together these used 1.9 vCPU-hours."]}}